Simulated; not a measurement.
{"formula": "SmOF", "space_group": "R-3m", "property": "point defect", "of": {"defect": "Tb on Sm's site"}, "method": {"name": "HSE06 supercell at one k-point, with the atoms held where r²SCAN left them after a search in PBEsol, and corrected for its size, with the 4f electrons of Tb held in the core, as many as Tb³⁺ has", "program": "VASP 6.6.1, with our DFT code for the band gap and the permittivities, and pydefect 0.10.1 for the correction", "known_error": "This sort of defect wasn't checked systematically, but donors' levels deeper than 0.1 eV were 0.3 eV from measured ones on average, and anion vacancies' 0.5 eV; any level at which the 4f shell of Tb gains or loses an electron is missing, and so is any charge that needs one."}, "notes": ["Charges from +2 to −2 were calculated, in a supercell of 66 atoms whose images lie 10.3 Å apart. There, at one mean-value k-point, away from Γ, VASP relaxed 15 defect structures with PBEsol, and then, with r²SCAN, the best at each charge that the defect held. A relaxation stops, often at its first step in the second functional, once it is predicted to gain under 4 meV more in the first or 8 meV in the second, and that gain is counted. One that runs out of steps may have up to 50 meV left. The size correction (after Kumagai and Oba) uses a static permittivity of 11.7 to 12.7 by axis.", "An electron that might trap itself beside it wasn't sought.", "The remaining notes are on the crystal's structure and ground state.", "Sm is calculated as trivalent, with its 4f electrons held in the core, so their moment and levels are left out. Its PAW file is pslibrary's, regenerated with an added f projector that was set by agreement with VASP.", "Sm's empty 4f level may really lie below the conduction band, and narrow the gap.", "The gap in r²SCAN is usually too narrow, unless a real 4f level lies inside it."], "caution": "Some of these results are doubtful; see the notes after them.", "structure": {"cell": {"a": 3.898, "c": 19.401}, "sites": [["Sm", "6c", 0, 0, 0.2419], ["O", "6c", 0, 0, 0.1215], ["F", "6c", 0, 0, 0.3697]], "relaxed_in": "r²SCAN", "starting_structure": "a calculated one from the Materials Project"}, "values": {"stable_charges": null, "transition_levels": null}, "ground_state": {"method": "r²SCAN", "program": "our DFT code", "energy_above_hull_meV_per_atom": 0, "magnetic_order_without_4f_moments": "none"}, "notes_on_the_results": {"notes": ["VASP then ran HSE06 on four of the defect's structures and on the perfect cell, with the atoms held. Those are the states that were stable in r²SCAN or might become so, and the hybrid hasn't tested any other charge. The valence-band top is the perfect cell's highest level, moved by r²SCAN's step from its k-point to the true top, and the gap of 6.2 eV is HSE06's by our DFT code. The 4f electrons of Sm are held in the core, so any band edge, level or trapping that they would bring is left out.", "Its levels in HSE06 aren't settled, since the study in r²SCAN, with self-interaction taken out, traps a hole on it, and the hybrid binds it less than that study does, and by under 0.6 eV if at all, on a structure from that study.", "Counting from the valence-band top, the study from r²SCAN's energies, in the same gap, has (+1/0) at 0.84 eV; (0/−2) at 5.80 eV. That study's energy at a charge of +1 isn't plain r²SCAN's, whose self-interaction tends to spread a carrier. The trapped hole's energy is taken from its orbital, as calculated in the same structure without that carrier. Not all of that study's levels are settled.", "These further numbers aren't settled. By HSE06's own states, at +1, 0, −1 and −2, (+1/0) lies 0.38 eV above the valence-band top, and (0/−2) lies 0.42 eV below the conduction-band bottom."]}, "run_times": {"this_property": ["Our DFT code, r²SCAN single point (6 atoms, 108 k-points): 3 s on 4 vCPUs (Intel Xeon 6975P-C).", "Our DFT code, HSE06 single point with band energies (6 atoms, 64 k-points, bands at 2 k-points): 18 s on 16 vCPUs (Intel Xeon).", "Our DFT code, r²SCAN single point with band energies (6 atoms, 256 k-points, bands at 4 k-points): 9 s on 4 vCPUs (Intel Xeon Platinum 8259CL).", "Our DFT code, r²SCAN DFPT Γ-point phonons, permittivity and Born charges with their ground state (6 atoms, 108 k-points): 70 s on 4 vCPUs (AMD EPYC).", "pydefect, finite-size charge corrections, 22 runs: 2 to 3 s each on 4 vCPUs (AMD EPYC), summing to 46 s.", "Its runs, timed or not, include those on the perfect crystal, and the semilocal search for the defect's structures."]}}